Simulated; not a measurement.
{"formula": "Sr7CaCoFe7O24", "space_group": "R3m", "property": "relaxed structure and formation energy", "method": {"name": "r²SCAN+U (U = 2.3 eV on Co and 2.5 eV on Fe)", "program": "dft", "known_error": "On oxides and halides with a U in our tests, it missed measured formation enthalpies by 0.03 eV per atom and volumes by 1% on average. Its competing phases and elements may have used any of our builds. Put on one zero, their energies agreed within 0.13 meV per atom in nine of ten, but about one magnetic run in fifty ended in another state."}, "notes": ["A learned potential took the relaxation's first steps, and DFT finished it. No distortion of lower symmetry was looked for, except any that an order of spins or orbitals brings, so the crystal may be unstable against one.", "The hull is built from a list of measured and predicted phases of these elements, in the same method. Most of those were relaxed by a learned potential and then loosely by DFT, which in a few left the potential's cell as it was.", "The energies of the metals with a U, and of O₂, F₂ and Cl₂, each have a shift that is fitted to measured formation enthalpies.", "The states at the Fermi level are averaged over about 0.1 eV.", "A label such as Sr1 counts that element's sites, in the structure's order.", "The formation energy is relative to fcc Sr (ferromagnetic in r²SCAN, unlike the real metal; the moments lower that metal by about 8 meV per Sr atom), fcc Ca, Co's fitted energy, Fe's fitted energy and O₂'s fitted energy.", "Our list of phases has no other structure of this formula, so none was compared.", "The relaxed crystal is itself among the listed phases, one from the Materials Project.", "r²SCAN+U can choose the wrong magnetic order, or give one to a crystal that really has none."], "caution": "Some of these results are doubtful; see the notes after them.", "structure": {"cell": {"a": 10.839, "c": 13.284}, "sites": [["Sr", "3a", 0, 0, 0], ["Sr", "9b", 0.1657, 0.8343, 0.332], ["Sr", "9b", 0.1677, 0.8323, 0.8329], ["Ca", "3a", 0, 0, 0.4955], ["Co", "3a", 0, 0, 0.2496], ["Fe", "3a", 0, 0, 0.7482], ["Fe", "9b", 0.1661, 0.8339, 0.5821], ["Fe", "9b", 0.1671, 0.8329, 0.0826], ["O", "9b", 0.0842, 0.9158, 0.1656], ["O", "9b", 0.0827, 0.9173, 0.6643], ["O", "9b", 0.2497, 0.7503, 0.4987], ["O", "9b", 0.2506, 0.7494, 1.0018], ["O", "18c", 0.0008, 0.2478, 0.4996], ["O", "18c", 0.083, 0.4156, 0.6652]], "relaxed_in": "r²SCAN+U (U = 2.3 eV on Co and 2.5 eV on Fe)", "before_relaxation": {"source": "a calculated one from the Materials Project", "space_group": "R3m", "cell": {"a": 11.029, "c": 13.504}, "sites": [["Sr", "3a", 0, 0, 0], ["Sr", "9b", 0.1657, 0.8343, 0.3317], ["Sr", "9b", 0.1676, 0.8324, 0.8326], ["Ca", "3a", 0, 0, 0.4976], ["Co", "3a", 0, 0, 0.2492], ["Fe", "3a", 0, 0, 0.7483], ["Fe", "9b", 0.1663, 0.8337, 0.582], ["Fe", "9b", 0.167, 0.833, 0.0823], ["O", "9b", 0.082, 0.918, 0.1669], ["O", "9b", 0.0829, 0.9171, 0.6637], ["O", "9b", 0.2496, 0.7504, 0.499], ["O", "9b", 0.2522, 0.7478, 0.9991], ["O", "18c", 0.0006, 0.248, 0.4991], ["O", "18c", 0.0835, 0.4161, 0.6651]]}}, "values": {"formation_energy_eV_per_atom": -2.185, "energy_above_hull_meV_per_atom": 21, "band_gap_eV": 0.0, "states_at_fermi_level_per_eV_per_atom": 0.11, "unenhanced_sommerfeld_coefficient_mJ_per_K2_per_mol_of_atoms": 0.26, "density_g_per_cm3": 5.48, "volume_Å3_per_atom": 11.26, "magnetic_order": "ferromagnetic", "kind_of_order_is_decided_in_this_method": true, "net_moment_μB_per_formula_unit": 29.0, "dimensions_of_bonding": 3, "is_polar": true, "nearest_neighbours_Å": {"Fe–O": 1.9, "Co–O": 1.92, "Ca–O": 2.64, "Sr–O": 2.69}, "neighbours": {"Sr1, Sr2 and Sr3": "12 O at 2.69 to 2.75 Å [SrO₁₂ cuboctahedron]", "Ca": "12 O (3 at 2.64, 6 at 2.68 and 3 at 2.73 Å) [CaO₁₂ cuboctahedron]", "Co": "6 O (3 at 1.92 and 3 at 1.93 Å) [CoO₆ octahedron]", "Fe1, Fe2 and Fe3": "6 O at 1.90 to 1.93 Å [FeO₆ octahedron]", "O1": "1 Fe at 1.91 Å, 1 Co at 1.93 Å (Fe–O–Co 180°) and 4 Sr (3 at 2.69 and 1 at 2.71 Å)", "O2 and O5": "2 Fe at 1.90 to 1.92 Å (179° apart), 3 Sr at 2.71 to 2.75 Å and 1 Ca at 2.68 to 2.73 Å", "O3 and O6": "2 Fe at 1.91 to 1.93 Å (180° apart) and 4 Sr at 2.70 to 2.73 Å", "O4": "1 Fe at 1.90 Å, 1 Co at 1.92 Å (Fe–O–Co 178°), 1 Ca at 2.64 Å and 3 Sr (2 at 2.70 and 1 at 2.73 Å)"}, "shortest_distances_of_other_pairs_Å": {"Ca–Co": 3.27, "Ca–Fe": 3.29, "Sr–Co": 3.3, "Sr–Fe": 3.31, "Sr–Ca": 3.8, "Sr–Sr": 3.81, "Fe–Fe": 3.82, "Co–Fe": 3.82}, "lowest_mixture_of_other_formulas": [{"formula": "SrFeO3", "space_group": "Pm-3m", "share_of_atoms": 0.875, "formation_energy_eV_per_atom": -2.236, "structure_is_from": "the Materials Project"}, {"formula": "CaCo2O4", "space_group": "Pmmn", "share_of_atoms": 0.087, "formation_energy_eV_per_atom": -1.879, "structure_is_from": "the Materials Project"}, {"formula": "CaO2", "space_group": "C2/c", "share_of_atoms": 0.037, "formation_energy_eV_per_atom": -2.259, "structure_is_from": "OQMD"}], "energy_above_that_mixture_meV_per_atom": 21}, "notes_on_the_results": {"notes": ["Through its 12 O, Sr1 shares faces with 6 Sr, 1 Co and 7 Fe, and corners with 12 Sr. Through its 12 O, Sr2 shares faces with 4 Sr, 2 Ca, 1 Co and 7 Fe, and corners with 12 Sr. Through its 12 O, Sr3 shares faces with 6 Sr, 1 Co and 7 Fe, and corners with 8 Sr and 4 Ca. Through its 12 O, Ca shares faces with 6 Sr, 1 Co and 7 Fe, and corners with 12 Sr. Through its 6 O, Co shares faces with 7 Sr and 1 Ca, and corners with 6 Fe. Through their 6 O, Fe1 and Fe2 each share faces with 7 Sr and 1 Ca, and corners with 6 Fe (Fe–O–Fe 179 to 180°). Through its 6 O, Fe3 shares faces with 7 Sr and 1 Ca, and corners with 2 Co and 4 Fe (Fe–O–Fe 179 to 180°).", "The Co and Fe ions lie on a symmetry axis and, by a rough count from the net moment, may have their d level partly filled, and no run started from a Jahn–Teller distortion that alternates from ion to ion. So r²SCAN+U could have missed a gap that needs such a distortion, or an order of the orbitals or charges.", "Occupations of the d shells' natural orbitals, out of 1 for each spin, with U = 2.3 eV on Co and 2.5 eV on Fe: Co, majority 1.00 × 3, 0.75 × 2 and minority 0.98 × 2, 0.24 × 2, 0.14; Fe1, majority 1.00 × 3, 0.87 × 2 and minority 0.29 × 2, 0.17 × 3; Fe2, majority 1.00 × 3, 0.85 × 2 and minority 0.30 × 2, 0.19, 0.18, 0.17; Fe3, majority 1.00 × 3, 0.87, 0.86 and minority 0.30, 0.28, 0.19, 0.17, 0.16.", "The electrons with a U may settle in several states, and this is the lowest that a search found in this cell.", "The crystal comes out as a metal with its U, which suits insulators: a U favours moments, and an order of charges or orbitals that would open a gap can be missed."]}, "run_times": {"relaxation_and_ground_state": ["The learned potential PET-OMat, first guess at the structure, which DFT may not use (40 atoms): 10 s on 4 vCPUs (Intel Xeon).", "r²SCAN+U single point, 44 runs (spin-polarised): from 24 s (40 atoms, 3×3×3 k-mesh) to 10 min (80 atoms, 100 k-points) on 16 vCPUs (Intel Xeon), summing to 77 min.", "r²SCAN+U single point (40 atoms, 3×3×3 k-mesh, spin-polarised): 2.3 min on 4 vCPUs (Intel Xeon).", "r²SCAN+U search for the lowest filling of the orbitals, 2 runs (40 atoms, 2×2×2 k-mesh, spin-polarised, light settings): 67 s to 23 min each on 4 vCPUs (Intel Xeon).", "r²SCAN+U search for the lowest filling of the orbitals, 2 runs (80 atoms, 4 k-points, spin-polarised, light settings): 45 min to 1.8 h each on 16 vCPUs (Intel Xeon).", "r²SCAN+U relaxation, 7 runs (spin-polarised): from 86 s (40 atoms, 108 k-points, 6 steps) to 29 min (80 atoms, 50 k-points, 6 steps) on 16 vCPUs (Intel Xeon), summing to 77 min.", "r²SCAN+U relaxation (80 atoms, 100 k-points, spin-polarised, 4 steps): 10 min on 32 vCPUs (Intel Xeon).", "r²SCAN+U single point (40 atoms, 54 k-points, light settings): 16 min on 4 vCPUs (Intel Xeon).", "r²SCAN+U single point, 2 runs (spin-polarised, light settings): 85 s (40 atoms, 54 k-points) and 4.5 min (80 atoms, 3×3×3 k-mesh) on 16 vCPUs (Intel Xeon).", "r²SCAN+U single point with band energies, 2 runs (40 atoms, 256 k-points, spin-polarised): 2.9 min (bands at 69 k-points) and 3.2 min (bands at 3 k-points) on 16 vCPUs (Intel Xeon).", "Together these used 93 vCPU-hours."]}}